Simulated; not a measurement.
{"formula": "La2Pd8Sb", "space_group": "Amm2", "property": "Mössbauer parameters", "of": {"nucleus": "121Sb"}, "method": {"name": "r²SCAN", "program": "dft", "known_error": "In our tests its isomer shifts missed 16 measured ones by 0.5 mm/s on average, and its quadrupole couplings missed 83 measured ones of various elements, three of them Sb's, by 10% in the median."}, "notes": ["The parameters are for atoms at rest. Velocities are for the γ ray of 37.13 keV. The coupling is eQVzz, for the ground level's tabulated quadrupole moment Q of −543 mb (Stone, IAEA, INDC(NDS)-0833, 2021).", "The isomer shift is against InSb, from the density at the nucleus by a straight line that is fitted to the measured shifts of 16 sites. In our tests that line put InSb itself at +0.47 mm/s, and not at zero. How well it ranks similar crystals hasn't been tested.", "Spin–orbit coupling is left out, which can move the gradients at and beside Sb. In our tests it moved some heavy elements' by next to nothing, and Bi's in Bi₂Se₃ by over half."], "caution": "Some of these results are doubtful; see the notes after them.", "structure": {"cell": {"a": 4.406, "b": 18.058, "c": 5.478}, "sites": [["La", "4d", 0, 0.1318, 0], ["Pd", "2a", 0, 0, 0.4515], ["Pd", "2b", 0.5, 0, 0.1545], ["Pd", "4d", 0, 0.2048, 0.4907], ["Pd", "4e", 0.5, 0.12, 0.4616], ["Pd", "4e", 0.5, 0.2454, 0.7448], ["Sb", "2b", 0.5, 0, 0.7018]], "relaxed_in": "r²SCAN", "starting_structure": "a guess, made by putting other elements into a known structure and scaling its cell"}, "values": {"sites": {"Sb": {"isomer_shift_mm_per_s": 2.04, "quadrupole_coupling_mm_per_s": -2.48, "Vzz_1e21_V_per_m2": 5.65, "asymmetry": 0.72, "Vzz_axis": "along a"}}}, "ground_state": {"method": "r²SCAN", "program": "dft", "energy_above_hull_meV_per_atom": 37, "magnetic_order": "none"}, "notes_on_the_results": {"notes": ["At Sb, a coarser mesh of k-points changes the quadrupole coupling by 0.12 mm/s.", "By Löwdin's projections, Sb's valence shell holds 1.50 s and 3.48 p electrons, of which the p orbital along the axis of Vzz holds 1.15 electrons, and the two across it 1.16 each on average. These counts move charge from anions to cations, so they compare only between sites with like neighbours, and to about 0.03 electron. In our tests an imbalance of under 0.2 electron followed the gradient poorly. In a few test crystals an s electron was worth about −19 mm/s of shift, and a p electron +1."]}, "run_times": {"this_property": ["r²SCAN single point with electric field gradients (11 atoms, 864 k-points): 70 s on 16 vCPUs (Intel Xeon).", "r²SCAN single point with electric field gradients (11 atoms, 384 k-points): 1.7 min on 4 vCPUs (Intel Xeon).", "r²SCAN single point (11 atoms, 384 k-points): 2.4 min on 4 vCPUs (Intel Xeon).", "Together these used 35 vCPU-minutes."]}}